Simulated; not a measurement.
{"formula": "HfPd3", "space_group": "Pm-3m", "property": "electric field gradients and quadrupole couplings", "method": {"name": "r²SCAN", "program": "our DFT code", "known_error": "In our tests on 74 crystals, 83 quadrupole couplings of various elements lay typically 10% from the measured ones, and within 25% four times in five, though small ones can be far off."}, "notes": ["The gradients are for atoms at rest. Vzz is the tensor's principal value of largest size. A coupling is the size of eQVzz/h, for the isotope's tabulated quadrupole moment Q (Stone, IAEA, INDC(NDS)-0833, 2021).", "Spin–orbit coupling is left out, which can move the gradients at and beside Hf. In our tests it moved some heavy elements' by next to nothing, and Bi's in Bi₂Se₃ by over half.", "The gradient at Pd is what is left of large parts that cancel. In our repeats of gradients over 0.3 × 10²¹ V/m² that passed our other checks, our DFT code's and VASP's sizes differed by over a quarter at 3 of 36 sites of Pd and 12 of 55 of Pt."], "structure": {"cell": {"a": 3.981}, "sites": [["Hf", "1a", 0, 0, 0], ["Pd", "3c", 0, 0.5, 0.5]], "relaxed_in": "r²SCAN", "starting_structure": "a calculated one from the Materials Project"}, "values": {"sites": {"Hf": {"Vzz_1e21_V_per_m2": 0.0}, "Pd": {"Vzz_1e21_V_per_m2": -9.01, "asymmetry": 0.0, "Vzz_axis": "along ⟨100⟩", "isotope": "105Pd", "quadrupole_coupling_size_MHz": 144, "highest_NQR_line_MHz": 43.1}}}, "ground_state": {"method": "r²SCAN", "program": "our DFT code", "energy_above_hull_meV_per_atom": 16, "magnetic_order": "none"}, "notes_on_the_results": {"notes": ["Among the atoms of Pd, Vzz lies along 3 different directions.", "By Löwdin's projections, Pd's d orbitals hold 9.28 electrons, and dxy + dx²−y² − (dxz + dyz)/2 − dz² is −0.06, with z along the axis of Vzz. These counts move charge from anions to cations, so they compare only between sites with like neighbours, and to about 0.03 electron. A positive imbalance makes Vzz more positive, but uneven p orbitals, which aren't counted, often outweigh it.", "The remaining notes are on the crystal's structure and ground state.", "The crystal lies 16 meV per atom above another structure of this formula, a measured one (COD 1523506) in space group P6_3/mmc."]}, "run_times": {"this_property": ["Our DFT code, r²SCAN single point with electric field gradients, 2 runs (4 atoms): 19 s (6,912 k-points) and 35 s (16,384 k-points) on 4 vCPUs (Intel Xeon).", "Our DFT code, r²SCAN single point (4 atoms, 3,456 k-points): 19 s on 4 vCPUs (Intel Xeon).", "Together these used 4.9 vCPU-minutes."]}}